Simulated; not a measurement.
{"formula": "WO3", "space_group": "P2_1/c", "property": "infrared spectrum", "method": {"name": "r²SCAN, from the harmonic vibrations at Γ and the Born charges", "program": "dft", "known_error": "In our tests of r²SCAN on 200 measured infrared and Raman lines of 41 crystals, half of the frequencies were within 1.6% and nine in ten within 7%, soft ones worst, but no intensity was compared with a measurement."}, "notes": ["By symmetry, the optical modes are 12Ag + 12Bg, seen in Raman spectra alone; and 11Au + 10Bu, seen in infrared spectra alone.", "The lines are at their harmonic, transverse frequencies. Stability away from Γ wasn't calculated. Only some are described one by one, mostly the strongest. Intensities are areas, averaged over directions and for a mole of the formula as it's written. A relative one has the largest as 100, and is null where symmetry forbids the line. Brackets give the direction of the field that is absorbed. Only the main shares of the kinetic energy are given. A line with no motion named may still stretch bonds.", "The values leave out spin–orbit coupling.", "The remaining notes are on the crystal's structure and ground state.", "The gap in r²SCAN is typically 20 to 30% too narrow, by our tests."], "caution": "Some of these results are doubtful; see the notes after them.", "values": {"infrared_active_lines": 21, "strongest_line_cm-1": 626, "its_intensity_km_per_mol": 2169, "total_intensity_km_per_mol": 9126, "highest_polar_longitudinal_frequency_cm-1": 1039, "lines": [{"frequency_cm-1": 57, "symmetry": "Ag", "relative_intensity": null, "raman_active": true, "kinetic_energy": "W 73%, O 27%"}, {"frequency_cm-1": 177, "symmetry": "Bu (⊥ b)", "relative_intensity": 67, "raman_active": false, "kinetic_energy": "O 70%, W 30%"}, {"frequency_cm-1": 186, "symmetry": "Au (∥ b)", "relative_intensity": 25, "raman_active": false, "kinetic_energy": "W 63%, O 37%"}, {"frequency_cm-1": 269, "symmetry": "Au (∥ b)", "relative_intensity": 13, "raman_active": false, "kinetic_energy": "O 58%, W 42%"}, {"frequency_cm-1": 326, "symmetry": "Bu (⊥ b)", "relative_intensity": 8, "raman_active": false, "kinetic_energy": "O 81%, W 19%"}, {"frequency_cm-1": 373, "symmetry": "Bu (⊥ b)", "relative_intensity": 15, "raman_active": false, "kinetic_energy": "O 70%, W 30%"}, {"frequency_cm-1": 626, "symmetry": "Bu (⊥ b)", "relative_intensity": 100, "raman_active": false, "kinetic_energy": "O 99%", "motion": "stretches W–O"}, {"frequency_cm-1": 665, "symmetry": "Au (∥ b)", "relative_intensity": 86, "raman_active": false, "kinetic_energy": "O 98%", "motion": "stretches W–O"}, {"frequency_cm-1": 797, "symmetry": "Bu (⊥ b)", "relative_intensity": 70, "raman_active": false, "kinetic_energy": "O 95%", "motion": "stretches W–O"}, {"frequency_cm-1": 1071, "symmetry": "Bg", "relative_intensity": null, "raman_active": true, "kinetic_energy": "O 99%", "motion": "stretches W–O"}], "all_absorbing_lines_cm-1": [128, 177, 186, 219, 241, 260, 269, 279, 302, 326, 346, 346, 370, 373, 464, 626, 665, 733, 797, 1022, 1038], "their_relative_intensities": [3, 67, 25, 3, 7, 3, 13, 3, 3, 8, 6, 1, 2, 15, 0, 100, 86, 4, 70, 0, 0]}, "structure": {"cell": {"a": 5.285, "b": 5.193, "c": 7.741, "beta": 91.37}, "sites": [["W", "4e", 0.2458, 0.2351, 0.2139], ["O", "4e", 0.0394, 0.5371, 0.2827], ["O", "4e", 0.2482, 0.1848, 0.4941], ["O", "4e", 0.4688, 0.5314, 0.7173]], "relaxed_in": "r²SCAN", "starting_structure": "a calculated one from the Materials Project"}, "ground_state": {"method": "r²SCAN", "program": "dft", "energy_above_hull_meV_per_atom": 0, "magnetic_order": "none"}, "notes_on_the_results": {"notes": ["The second strongest line, at 665 cm⁻¹, is 86% as strong as the strongest, so a small error could make them change places.", "The Born charges, as means over directions and each element's atoms, are 8.55 for W and −2.85 for O."]}, "run_times": {"this_property": ["r²SCAN DFPT Γ-point phonons, permittivity and Born charges with their ground state (16 atoms, 72 k-points, 288-point k-mesh for the field's response in a reduced basis): 8.7 min on 16 vCPUs (AMD EPYC)."]}}